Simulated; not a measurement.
{"formula": "LiZnPO4·H2O", "space_group": "Pna2_1", "property": "Seebeck coefficient against doping and temperature", "of": {"carriers": "holes"}, "method": {"name": "Boltzmann equation at a constant relaxation time, on r²SCAN's bands with spin–orbit coupling", "program": "The DFT code and BoltzTraP2 26.3.1", "known_error": "In our only tests with gaps over 1 eV in r²SCAN, on three oxides and TiCoSb, whose gaps reach 2.2 eV, it fell short of all 14 measured coefficients, typically by a third. Our checks add no k-points between the lines that a note describes, so a value can occasionally be off by several times what they show, above all where many bands cross near an edge, as in a supercell."}, "notes": ["Each mass is that of one parabolic band with as many holes and the same conductivity or Seebeck coefficient.", "The values without an axis are for grains of all orientations side by side.", "While one sign of carrier conducts, the coefficient depends on how the relaxation time changes with energy, and not on its length. The second set of values has scattering in proportion to the density of states, which in doped crystals missed measurements by more, nearly always falling short, and sometimes had the wrong sign.", "Doping only moves the Fermi level in the static crystal's bands, which is crude at 10²¹ per cm³. Phonon drag and polarons are left out, and whether the crystal can be so doped or so heated isn't calculated.", "The remaining notes are on the crystal's structure and ground state.", "The gap in r²SCAN is typically 20 to 30% too narrow, by our tests."], "caution": "Some of these results are doubtful; see the notes after them.", "values": {"net_doping_per_cm3": [1e+18, 1e+19, 1e+20, 1e+21], "seebeck_coefficient_microvolt_per_K": {"300 K": [768, 570, 371, 174], "600 K": [810, 612, 413, 213], "900 K": [843, 645, 446, 248]}, "seebeck_coefficient_with_scattering_by_density_of_states_microvolt_per_K": {"300 K": [730, 532, 335, 150], "600 K": [803, 605, 407, 210], "900 K": [844, 646, 447, 250]}, "seebeck_coefficient_by_axis_microvolt_per_K": {"a": {"300 K": [773, 575, 377, 180], "600 K": [806, 607, 409, 206], "900 K": [830, 632, 433, 232]}, "b": {"300 K": [754, 556, 358, 160], "600 K": [795, 596, 398, 196], "900 K": [821, 623, 424, 224]}, "c": {"300 K": [787, 589, 390, 191], "600 K": [837, 639, 440, 242], "900 K": [880, 682, 484, 287]}}, "conductivity_over_relaxation_time_1e18_per_ohm_m_s": {"300 K": [0.0027, 0.027, 0.27, 2.4], "600 K": [0.0017, 0.017, 0.17, 1.6], "900 K": [0.0012, 0.012, 0.12, 1.2]}, "conductivity_over_relaxation_time_by_axis_1e18_per_ohm_m_s": {"a": {"300 K": [0.0025, 0.025, 0.25, 2.2], "600 K": [0.0016, 0.016, 0.16, 1.4], "900 K": [0.0011, 0.011, 0.11, 1.0]}, "b": {"300 K": [0.0037, 0.037, 0.37, 3.2], "600 K": [0.0021, 0.021, 0.21, 1.9], "900 K": [0.0014, 0.014, 0.14, 1.3]}, "c": {"300 K": [0.0019, 0.019, 0.19, 1.8], "600 K": [0.0014, 0.014, 0.14, 1.4], "900 K": [0.0012, 0.012, 0.12, 1.2]}}, "fermi_level_below_the_valence_band_top_eV": {"300 K": [-0.18, -0.12, -0.06, 0.01], "600 K": [-0.41, -0.29, -0.17, -0.04], "900 K": [-0.65, -0.47, -0.29, -0.11]}, "conductivity_mass_in_electron_masses": {"300 K": [10, 10, 10, 12], "600 K": [17, 17, 17, 18], "900 K": [23, 23, 23, 24]}, "seebeck_mass_in_electron_masses": {"300 K": [8.4, 8.4, 8.3, 7.6], "600 K": [5.8, 5.8, 5.8, 5.4], "900 K": [5.0, 5.0, 5.0, 4.8]}, "highest_power_factor_over_relaxation_time_1e10_W_per_m_K2_s": {"300 K": 7.4, "600 K": 7.0, "900 K": 7.2}, "doping_at_that_power_factor_per_cm3": {"300 K": 8e+20, "600 K": 1e+21, "900 K": 1e+21}, "seebeck_coefficient_at_that_power_factor_microvolt_per_K": {"300 K": 190, "600 K": 213, "900 K": 248}, "gap_of_these_bands_eV": 4.89}, "structure": {"cell": {"a": 10.789, "b": 7.946, "c": 4.978}, "sites": [["Li", "4a", 0.1906, 0.1881, 0], ["Zn", "4a", 0.1237, 0.3786, 0.4998], ["H", "4a", -0.0168, 1.0039, 0.6118], ["H", "4a", 0.025, 0.8228, 0.5804], ["P", "4a", 0.1636, 0.5942, 0.9964], ["O", "4a", 0.0221, 0.0904, 0.9874], ["O", "4a", 0.0436, 0.6866, 0.9199], ["O", "4a", 0.1613, 0.4142, 0.8773], ["O", "4a", 0.1788, 0.5794, 0.3039], ["O", "4a", 0.2263, 0.1917, 0.3777]], "relaxed_in": "r²SCAN", "starting_structure": "a calculated one from the Materials Project"}, "ground_state": {"method": "r²SCAN", "program": "dft", "energy_above_hull_meV_per_atom": 11, "magnetic_order": "none"}, "notes_on_the_results": {"notes": ["The holes are so heavy that they may hop rather than move in bands, which the calculation assumes.", "The bands have a gap of 4.89 eV, against a gap of 4.89 eV without spin–orbit coupling.", "Within 0.3 eV of their top, the valence bands have maxima at the zone-boundary point k = (0, 0.5, 0) (one valley, shared by 2 bands), at the zone-boundary point k = (0, 0.5, 0.5) (one valley, shared by 2 bands, 0.15 eV lower), at the zone-boundary point k = (0, 0.5, 0.5) (one valley, shared by 3 bands of one spin, 0.27 eV lower) and at the zone-boundary point k = (0.5, 0, 0.5) (one valley, in one spin–orbit branch, 0.28 eV lower). Here k is in the reciprocal axes of the conventional cell. Valleys with a barrier of under 15 meV between them count as one. Where the coupling parts the spins, a valley that is named for a point may lie beside it. Where two bands cross, the interpolation can make the crossing look like a valley.", "The sums count the calculated bands' states within 1.2 eV of the band edges, with BoltzTraP2's limit on the Fermi function's argument (fd._FD_XMAX) set to 60. For the second set, our script finds the mean squared velocity at each energy in bins of 0.005 meV, on up to eight randomly shifted k-meshes.", "BoltzTraP2 interpolated the bands from 226 k-points that symmetry leaves distinct, and misses further points near the edges by about 1 meV. The crystal's lattice planes lie up to 10.8 Å apart, so each k-point near a band edge was put on a line of 12 across the zone, at right angles to those planes. As a check, the sums were repeated with lines of half as many, and with a Fourier series that is smoother from one line to the next, each time with other random shifts. That changes the given tables of Seebeck coefficients and conductivities by 2% or less, with a coefficient's size taken as at least 86 μV/K and at most 500.", "The highest power factor is sought among the dopings of 10¹⁷ to 10²¹ per cm³ that give the coefficient the carriers' own sign, and leave the Fermi level within 0.5 eV of the gap. At 600 and 900 K it is still rising at one of those limits.", "The remaining notes are on the crystal's structure and ground state.", "Another structure of this formula, a measured one (COD 7028168) in space group Pca2_1, lies 5 meV per atom below the crystal."]}, "run_times": {"this_property": ["r²SCAN+SOC single point with band energies, 3 runs (40 atoms, 45 k-points): from 65 s (bands at 26 k-points) to 1.8 min (bands at 31 k-points) on 16 vCPUs (Intel Xeon), summing to 4.5 min.", "r²SCAN+SOC single point with band energies (40 atoms, 45 k-points, bands at 139 k-points): 3.0 min on 16 vCPUs (Intel Xeon).", "BoltzTraP2, band interpolation and Boltzmann transport, 3 runs (40 atoms, 32 bands): from 34 s (226 irreducible k-points) to 40 s (158 irreducible k-points) on 4 vCPUs (AMD EPYC), summing to 1.8 min.", "BoltzTraP2, band interpolation and search for valleys (40 atoms, 32 bands, 93 irreducible k-points): 3 s on 4 vCPUs (Intel Xeon).", "Together these used 2.1 vCPU-hours."]}}